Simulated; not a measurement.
{"formula": "ZrSe3", "space_group": "P2_1/m", "property": "an insulator's quasiparticle gap, as photoemission measures it", "method": {"name": "G₀W₀, starting from the crystal as relaxed in r²SCAN+rVV10", "program": "dft", "settings": {"start": "PBE"}, "as_run": ["G₀W₀ from PBE, by the DFT code, on the structure that r²SCAN+rVV10 relaxed in the DFT code, with the screening's full dependence on frequency and without spin–orbit coupling or phonons."], "by_quantity": ["band gap, least direct gap: G₀W₀ from PBE"], "in_general": "One step of many-body perturbation theory corrects a starting functional's band edges for screened exchange and correlation. Excitons, phonons and spin–orbit coupling, which usually lower absorption edges, are left out. Started from r²SCAN it averaged 0.1 eV above 24 simple solids' measured gaps, and started from HSE06 0.3, scattering by 0.2. From r²SCAN, shallow filled d levels left gaps too narrow, by 1.4 eV in CuCl and 0.5 in ZnO, probably partly because our basis is incomplete. The DFT code calculates the quasiparticle levels. Our own scripts extrapolate them in plane waves and k-points, interpolate the corrections onto the crystal's denser bands, and for heavy atoms may estimate spin–orbit coupling from its effect in r²SCAN.", "caveats": ["One step of GW depends on its start. From PBE it usually leaves gaps too narrow, most with shallow filled d levels, or where it more than doubles PBE's gap."]}, "notes": ["G₀W₀ from PBE, by the DFT code, on the structure that r²SCAN+rVV10 relaxed in the DFT code, with the screening's full dependence on frequency and without spin–orbit coupling or phonons."], "caution": "Some of these results are doubtful; see the notes after them.", "values": {"band_gap_by_G₀W₀_from_PBE_in_eV": 1.05, "least_direct_gap_by_G₀W₀_from_PBE_in_eV": 1.38, "excess_of_the_least_direct_gap_over_the_band_gap_by_G₀W₀_from_PBE_in_eV": 0.33}, "structure": {"cell": {"a": 5.438, "b": 3.762, "c": 9.494, "beta": 97.56}, "sites": [["Zr", "2e", 0.2144, 0.25, 0.3435], ["Se", "2e", 0.0446, 0.25, 0.8267], ["Se", "2e", 0.6141, 0.25, 0.8326], ["Se", "2e", 0.737, 0.25, 0.4456]], "relaxed_in": "r²SCAN+rVV10", "starting_structure": "a measured one from the Crystallography Open Database"}, "notes_on_the_results": {"notes": ["Band gap by G₀W₀: 1.05 eV, indirect, from a point near k = (0.13, 0, 0.02) to the zone-boundary point k = (0.5, 0, 0). The least direct gap is 1.38 eV, at the zone-boundary point k = (0.5, 0, 0). Here k is in the reciprocal axes of the conventional cell.", "In PBE, G₀W₀'s two edge states lie 0.37 eV apart. With bare exact exchange in place of PBE's exchange and correlation they would lie 5.3 eV apart, so screening takes back 4.2 eV. The quasiparticles' weights Z are 0.75 at the top and 0.76 at the bottom.", "Convergence: 72 k-points, with the screening and the empty bands cut off at 100 eV, give an unconverged 0.97 eV. Extrapolating the mesh, from 40 and 72 points, changes that by −0.01 eV. Extrapolating the basis, by runs with harder PAW files and cutoffs of up to 260 eV on a coarser mesh, and by a remainder that is fitted to higher cutoffs in small cells, changes it by +0.09 eV. An edge lies between the mesh's points, where the correction is interpolated. The numerical error is about ±0.06 eV, mostly from the basis.", "Spin–orbit coupling narrows r²SCAN's gap by 0.07 eV."], "on_the_method": {"caveats": ["An edge lies between the mesh's points, where the correction is interpolated. The numerical error is about ±0.06 eV, mostly from the basis."], "uncertainty_of_the_calculation": {"band gap": "0.06 eV"}}}, "run_times": {"this_calculation": ["G₀W₀@PBE quasiparticle energies with their ground state, 3 runs (8 atoms): from 5.1 min (4 k-points, 1,893 bands, 260 eV screening cutoff) to 15 min (72 k-points, 497 bands, 100 eV screening cutoff) on 16 vCPUs, summing to 28 min.", "G₀W₀@PBE quasiparticle energies with their ground state, 3 runs (8 atoms, 4 k-points): from 72 s (497 bands, 100 eV screening cutoff) to 5.6 min (987 bands, 165 eV screening cutoff) on 4 vCPUs (Intel Xeon), summing to 8.5 min.", "r²SCAN+rVV10 single point with band energies (8 atoms, 120 k-points, bands at 35 k-points): 21 s on 4 vCPUs (Intel Xeon).", "r²SCAN single point, 2 runs (8 atoms): 15 s (48 k-points) and 20 s (210 k-points) on 4 vCPUs (Intel Xeon).", "r²SCAN single point with band energies (8 atoms, 120 k-points, bands at 191 k-points): 21 s on 16 vCPUs (Intel Xeon).", "r²SCAN single point with band energies, 4 runs (8 atoms, 120 k-points): from 11 s (bands at 11 k-points) to 22 s (bands at 1 k-point) on 4 vCPUs (Intel Xeon), summing to 64 s.", "r²SCAN+SOC single point with band energies (8 atoms, 80 k-points, with a search for the band edges over many further k-points): 18 s on 16 vCPUs (AMD EPYC).", "Together these used 8.2 vCPU-hours."]}}